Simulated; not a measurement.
{"formula": "VRh6Pt5", "space_group": "Cmmm", "property": "Bader charges", "method": {"name": "r²SCAN, with Bader's analysis of the density", "program": "our DFT code", "known_error": "In our tests on over 100 crystals, our DFT code's and VASP's mean charges of an element differed by 0.01 e in the median, and by about 0.3 e at most, in perchlorates, where our DFT code's match a calculation with all the electrons."}, "notes": ["Sites are numbered by element in the order of the structure's list, and are given only where an element's atoms differ by 0.05 e or more.", "A Bader charge is not an oxidation state: in a salt it's usually smaller, and in an alloy it also counts how the atoms share the space.", "Our own script averages the atoms' charges, and gives any maximum of the density on a bond between two like atoms of a non-metal or metalloid to those atoms.", "Electrons between the atoms, as in an electride, count as an atom's unless the density has a maximum there.", "The values leave out spin–orbit coupling."], "structure": {"cell": {"a": 3.849, "b": 11.552, "c": 7.694}, "sites": [["V", "2a", 0, 0, 0], ["Rh", "4l", 0, 0.5, 0.2402], ["Rh", "8n", 0, 0.1645, 0.2421], ["Pt", "2d", 0, 0, 0.5], ["Pt", "4i", 0, 0.3401, 0], ["Pt", "4j", 0, 0.3352, 0.5]], "relaxed_in": "r²SCAN", "starting_structure": "a calculated one from the Alexandria database"}, "values": {"mean_charges_e": {"V": 1.37, "Rh": 0.03, "Pt": -0.31}, "charges_of_unlike_sites_e": {"Rh1": -0.01, "Rh2": 0.05, "Pt1": -0.2, "Pt2": -0.43, "Pt3": -0.24}, "mean_basin_volumes_Å3": {"V": 8.8, "Rh": 13.8, "Pt": 15.9}}, "ground_state": {"method": "r²SCAN", "program": "our DFT code", "energy_above_hull_meV_per_atom": 21, "magnetic_order": "none"}, "run_times": {"this_property": ["Our DFT code, r²SCAN single point with Bader charges (12 atoms, 540 k-points): 13 s on 16 vCPUs (AMD EPYC)."]}}